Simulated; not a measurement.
{"material": "amorphous Ti₁O₁.₇₁N₀.₁₉ on SiGe₃", "family": "amorphous insulators on silicon, germanium and other cubic channels", "design": {"channel": "SiGe3", "host": "Ti", "guest": null, "share": 0.1, "nitrogen": 0.1}, "what": "one periodic stack of amorphous Ti₁O₁.₇₁N₀.₁₉ and SiGe₃(001), with two interfaces", "formula": "Ti44Ge64N10O89Si24", "method": "A stack is periodic, with two abrupt interfaces on SiGe₃(001), and has no native oxide, interlayer, hydrogen or fixed charge. The insulator has just enough extra anions to take the electrons of the faces' cut bonds. The channel is an unstrained, ordered cell of eight atoms, and not a random alloy. The insulator was melted and quenched between the faces by the learned potential PET-MAD, with every mass set to 25 u, under restraints that keep the channel whole, its back bonds free of anions, the anions apart and the film unpolarised. Then r²SCAN relaxed it for up to about eight steps at one k-point, with the channel's inner planes held, and lined up the two sides by the potentials at their atoms. The insulator's edges are medians over 6 cells of the glass alone, which PET-MAD quenched and r²SCAN relaxed. They are from PBE0 with 1/ε∞ of exact exchange, in one snapshot of PET-MAD's zero-point and 300 K vibrations. The channel's edges are HSE06's at r²SCAN's lattice, with the valence edge raised as spin–orbit coupling raises r²SCAN's. The code is our DFT code, but for the channel's lattice and spin–orbit shift and the glass's ε∞, which are VASP's.", "check_against_measurements": {"summary": "This method failed its check, against internal photoemission from one group on 12 channels and photoemission from seven groups on silicon. Between channels, a change in the insulator's conduction edge over the channel's valence edge was 0.68 eV off (root mean square), where 0.5 was allowed and predicting no change gives 0.70. A change of insulator was 0.69 eV off for electrons, against 0.64, and 0.87 for holes, against 0.92. Without silica, both were about twice as far off as predicting no change. Against internal photoemission, the conduction edges of insulators other than silica lay 0.5 eV too low on silicon, on average, and 0.5 eV too high on germanium. Barriers for holes were 0.7 eV too high on average, and Al₂O₃'s and HfO₂'s on silicon 0.9 to 2.3 eV too high. Nine of the alloy channels weren't compared, SiGe among them. The channel's gap, which the barrier for electrons subtracts, is unchecked, as are the density, the permittivity and the bonds.", "properties": {}}, "caveats": ["The potential feels no long-range field, and it sets where the ions near the interface end up, and so the interface's dipole. Melting eight pairs again in r²SCAN moved their mean barriers by up to 0.7 eV, and the standard errors leave that out.", "A stack has a gap if r²SCAN gives it over 0.3 eV at its one k-point. The others are averaged in, and the mean is unsound if they are the majority.", "By our own rule, a cell is partly crystallised if its cations' strongest Bragg peak is over half a perfect crystal's. Glassy ones have 0.15 to 0.4 of it, and some lie between.", "The hybrid's gaps of these glasses can miss those of real films by about 2 eV either way. Silica's is 9.9 eV against a measured 8.9 (Afanas'ev and Stesmans, 2000)."], "this_stack": {"electron_barrier_ev": 0.644, "hole_barrier_ev": 2.451, "r2scan_gap_at_one_k_point_ev": 0.865}, "mean_of_all_stacks": {"electron_barrier_ev": 0.588, "hole_barrier_ev": 2.506, "percent_with_a_gap": 90.0}, "partly_crystallised": false, "strongest_bragg_peak_of_the_cations": 0.257, "mean_atom_of_the_channel_faces": {"bonds_to_insulator_anions": 2.0, "bonds_to_insulator_cations": 0.188, "bonds_along_the_face": 0.0, "share_with_under_four_bonds": 0.0}, "largest_force_left_ev_angstrom": 0.236, "quench_ps": 14.4, "structure_from_learned_potential": {"lattice_angstrom": [[11.229, 0.0, 0.0], [0.0, 11.229, 0.0], [0.0, 0.0, 31.257]], "sites_fractional": [["Ge", 0.9903, 0.9786, 0.4509], ["Ge", 0.2925, 0.3003, 0.4461], ["Ge", 0.0097, 0.5238, 0.4507], ["Ge", 0.2181, 0.7357, 0.4444], ["Ge", 0.5261, 0.0131, 0.4575], ["Ge", 0.7232, 0.2433, 0.4438], ["Ge", 0.5016, 0.5057, 0.4354], ["Ge", 0.7081, 0.7127, 0.4572], ["Ge", 0.3773, 0.1204, 0.4092], ["Ge", 0.3657, 0.6336, 0.3996], ["Ge", 0.875, 0.1218, 0.4072], ["Ge", 0.8619, 0.6255, 0.4068], ["Si", 0.1262, 0.3848, 0.4056], ["Si", 0.1164, 0.8762, 0.4004], ["Si", 0.6234, 0.3744, 0.3953], ["Si", 0.6274, 0.8728, 0.4094], ["Si", 0.2485, 0.0009, 0.3615], ["Si", 0.246, 0.5002, 0.3586], ["Si", 0.749, 0.9964, 0.3625], ["Si", 0.7517, 0.5002, 0.3584], ["Ge", 0.0025, 0.2512, 0.3624], ["Ge", 0.9924, 0.7476, 0.3596], ["Ge", 0.4947, 0.2431, 0.3583], ["Ge", 0.5027, 0.7587, 0.3605], ["Ge", 0.1264, 0.1236, 0.3143], ["Ge", 0.3736, 0.3764, 0.3143], ["Ge", 0.1264, 0.6236, 0.3143], ["Ge", 0.3736, 0.8764, 0.3143], ["Ge", 0.6264, 0.1236, 0.3143], ["Ge", 0.8736, 0.3764, 0.3143], ["Ge", 0.6264, 0.6236, 0.3143], ["Ge", 0.8736, 0.8764, 0.3143], ["Ge", 0.0014, 0.9986, 0.2684], ["Ge", 0.2486, 0.2514, 0.2684], ["Ge", 0.0014, 0.4986, 0.2684], ["Ge", 0.2486, 0.7514, 0.2684], ["Ge", 0.5014, 0.9986, 0.2684], ["Ge", 0.7486, 0.2514, 0.2684], ["Ge", 0.5014, 0.4986, 0.2684], ["Ge", 0.7486, 0.7514, 0.2684], ["Ge", 0.3736, 0.1236, 0.2235], ["Ge", 0.3736, 0.6236, 0.2235], ["Ge", 0.8736, 0.1236, 0.2235], ["Ge", 0.8736, 0.6236, 0.2235], ["Si", 0.1264, 0.3764, 0.2235], ["Si", 0.1264, 0.8764, 0.2235], ["Si", 0.6264, 0.3764, 0.2235], ["Si", 0.6264, 0.8764, 0.2235], ["Si", 0.2486, 0.9986, 0.1796], ["Si", 0.2486, 0.4986, 0.1796], ["Si", 0.7486, 0.9986, 0.1796], ["Si", 0.7486, 0.4986, 0.1796], ["Ge", 0.0014, 0.2514, 0.1796], ["Ge", 0.0014, 0.7514, 0.1796], ["Ge", 0.5014, 0.2514, 0.1796], ["Ge", 0.5014, 0.7514, 0.1796], ["Ge", 0.1264, 0.1236, 0.1347], ["Ge", 0.3736, 0.3764, 0.1347], ["Ge", 0.1264, 0.6236, 0.1347], ["Ge", 0.3736, 0.8764, 0.1347], ["Ge", 0.6264, 0.1236, 0.1347], ["Ge", 0.8736, 0.3764, 0.1347], ["Ge", 0.6264, 0.6236, 0.1347], ["Ge", 0.8736, 0.8764, 0.1347], ["Ge", 0.0078, 0.994, 0.0888], ["Ge", 0.249, 0.2527, 0.0857], ["Ge", 0.9995, 0.5014, 0.086], ["Ge", 0.2579, 0.7444, 0.0897], ["Ge", 0.501, 0.9996, 0.0893], ["Ge", 0.7459, 0.2534, 0.0895], ["Ge", 0.5017, 0.4978, 0.0859], ["Ge", 0.7538, 0.7471, 0.0867], ["Ge", 0.3795, 0.1232, 0.0419], ["Ge", 0.3729, 0.6203, 0.0398], ["Ge", 0.8717, 0.119, 0.0494], ["Ge", 0.8756, 0.6263, 0.0363], ["Si", 0.1251, 0.3793, 0.04], ["Si", 0.1479, 0.8765, 0.0464], ["Si", 0.6309, 0.3779, 0.0411], ["Si", 0.6284, 0.8773, 0.0461], ["Si", 0.2905, 0.9705, 0.9992], ["Si", 0.2188, 0.5284, 0.9951], ["Si", 0.7308, 0.02, 0.0053], ["Si", 0.776, 0.4674, 0.9947], ["Ge", 0.9778, 0.2529, 0.0032], ["Ge", 0.0331, 0.7553, 0.9985], ["Ge", 0.5218, 0.2321, 0.9959], ["Ge", 0.5003, 0.7647, 0.9984], ["O", 0.4207, 0.6383, 0.7346], ["Ti", 0.2107, 0.824, 0.5449], ["Ti", 0.5456, 0.5385, 0.7531], ["Ti", 0.3774, 0.5915, 0.5862], ["O", 0.9933, 0.3845, 0.9085], ["O", 0.6954, 0.5208, 0.7219], ["O", 0.6972, 0.1387, 0.6395], ["Ti", 0.568, 0.7722, 0.6422], ["Ti", 0.9131, 0.4071, 0.6481], ["O", 0.0231, 0.8617, 0.9558], ["O", 0.4818, 0.9922, 0.6349], ["O", 0.7226, 0.6539, 0.8679], ["O", 0.9781, 0.7988, 0.6562], ["O", 0.2573, 0.682, 0.566], ["Ti", 0.9864, 0.401, 0.8518], ["Ti", 0.1022, 0.1117, 0.8293], ["Ti", 0.7024, 0.1974, 0.6989], ["N", 0.5575, 0.7411, 0.9436], ["O", 0.7823, 0.9714, 0.9598], ["Ti", 0.0617, 0.813, 0.7043], ["O", 0.587, 0.1008, 0.5686], ["O", 0.4805, 0.2918, 0.5305], ["Ti", 0.4019, 0.4032, 0.9204], ["O", 0.8275, 0.7276, 0.5837], ["O", 0.0455, 0.8376, 0.549], ["O", 0.5039, 0.5136, 0.8954], ["O", 0.7227, 0.86, 0.6513], ["O", 0.2165, 0.5025, 0.7018], ["Ti", 0.1169, 0.3689, 0.7089], ["Ti", 0.9589, 0.0714, 0.7397], ["O", 0.7319, 0.3323, 0.4917], ["Ti", 0.8573, 0.5696, 0.7226], ["O", 0.8443, 0.5928, 0.786], ["Ti", 0.8269, 0.9597, 0.8176], ["O", 0.7864, 0.9818, 0.8718], ["Ti", 0.7469, 0.6936, 0.8126], ["Ti", 0.4778, 0.8625, 0.9087], ["O", 0.8287, 0.393, 0.8573], ["O", 0.6367, 0.2712, 0.7489], ["O", 0.4895, 0.9571, 0.5088], ["O", 0.0125, 0.6942, 0.7429], ["O", 0.5479, 0.8415, 0.7005], ["O", 0.1893, 0.1012, 0.658], ["O", 0.3211, 0.4387, 0.58], ["Ti", 0.4367, 0.2971, 0.7281], ["O", 0.538, 0.0062, 0.7954], ["O", 0.8537, 0.1667, 0.7116], ["Ti", 0.3119, 0.631, 0.6937], ["O", 0.1189, 0.6294, 0.4671], ["N", 0.7274, 0.5027, 0.9443], ["O", 0.734, 0.5045, 0.5514], ["Ti", 0.6346, 0.4657, 0.6612], ["O", 0.1633, 0.2089, 0.5717], ["Ti", 0.4787, 0.9579, 0.5683], ["Ti", 0.5373, 0.839, 0.7998], ["O", 0.4049, 0.6584, 0.642], ["O", 0.8714, 0.9363, 0.7289], ["Ti", 0.0088, 0.6824, 0.8031], ["O", 0.2855, 0.4671, 0.9551], ["O", 0.2105, 0.7592, 0.6945], ["Ti", 0.7956, 0.107, 0.5933], ["O", 0.0126, 0.1457, 0.962], ["O", 0.9161, 0.4015, 0.59], ["O", 0.2092, 0.0791, 0.7851], ["Ti", 0.6324, 0.6086, 0.9129], ["O", 0.3698, 0.3445, 0.8678], ["O", 0.3173, 0.9299, 0.5686], ["O", 0.3502, 0.0913, 0.8523], ["N", 0.5055, 0.191, 0.6843], ["O", 0.416, 0.4248, 0.7732], ["O", 0.58, 0.2143, 0.8481], ["Ti", 0.0991, 0.1897, 0.5172], ["O", 0.9711, 0.2696, 0.5112], ["O", 0.3949, 0.8826, 0.9791], ["O", 0.8233, 0.9714, 0.5608], ["O", 0.9765, 0.0376, 0.8003], ["O", 0.5099, 0.6049, 0.5561], ["O", 0.5416, 0.813, 0.8558], ["Ti", 0.3346, 0.2934, 0.5575], ["O", 0.5578, 0.8203, 0.5852], ["N", 0.4692, 0.2644, 0.9414], ["N", 0.8691, 0.3545, 0.9813], ["O", 0.9363, 0.4932, 0.4991], ["Ti", 0.6132, 0.1626, 0.7936], ["O", 0.367, 0.8633, 0.7986], ["O", 0.2231, 0.0222, 0.9576], ["Ti", 0.2941, 0.758, 0.8378], ["O", 0.0643, 0.2639, 0.8306], ["O", 0.1416, 0.7645, 0.8213], ["O", 0.2422, 0.2662, 0.4995], ["Ti", 0.8838, 0.8383, 0.5387], ["O", 0.5955, 0.6007, 0.4663], ["Ti", 0.8557, 0.3913, 0.5352], ["Ti", 0.8278, 0.3638, 0.9176], ["Ti", 0.7238, 0.8753, 0.711], ["Ti", 0.3687, 0.0488, 0.7959], ["O", 0.7654, 0.2107, 0.9146], ["Ti", 0.4925, 0.0115, 0.6916], ["Ti", 0.8347, 0.7192, 0.6435], ["O", 0.3266, 0.8221, 0.8903], ["O", 0.8939, 0.7892, 0.8236], ["Ti", 0.532, 0.1988, 0.6249], ["O", 0.9449, 0.1308, 0.6149], ["N", 0.8832, 0.5649, 0.6603], ["O", 0.0743, 0.1995, 0.7314], ["O", 0.4382, 0.1904, 0.776], ["N", 0.6249, 0.1361, 0.4723], ["O", 0.5043, 0.4403, 0.6989], ["N", 0.5415, 0.024, 0.9083], ["Ti", 0.7115, 0.06, 0.916], ["O", 0.3528, 0.6082, 0.8326], ["O", 0.6367, 0.1202, 0.9863], ["Ti", 0.2105, 0.105, 0.7154], ["O", 0.2795, 0.2696, 0.7161], ["O", 0.3551, 0.0185, 0.7253], ["O", 0.5678, 0.3606, 0.6222], ["O", 0.5852, 0.5004, 0.8116], ["O", 0.8986, 0.8781, 0.4789], ["O", 0.3953, 0.4125, 0.4625], ["O", 0.7707, 0.2355, 0.5598], ["O", 0.7374, 0.7388, 0.5126], ["Ti", 0.0927, 0.1909, 0.6249], ["Ti", 0.673, 0.6415, 0.5634], ["N", 0.6508, 0.6292, 0.6325], ["O", 0.0866, 0.0496, 0.4885], ["O", 0.2614, 0.8172, 0.4897], ["O", 0.0423, 0.5431, 0.8295], ["O", 0.0865, 0.0374, 0.8805], ["O", 0.7119, 0.8626, 0.7896], ["O", 0.3825, 0.1975, 0.5992], ["O", 0.7601, 0.097, 0.7961], ["O", 0.5982, 0.6932, 0.7788], ["Ti", 0.6227, 0.2198, 0.5258], ["Ti", 0.4386, 0.4683, 0.8306], ["N", 0.0735, 0.3353, 0.6536], ["Ti", 0.4677, 0.1636, 0.8859], ["O", 0.6512, 0.0366, 0.7161], ["O", 0.7916, 0.7248, 0.7098], ["O", 0.0911, 0.9753, 0.7193], ["Ti", 0.0708, 0.0123, 0.9378], ["O", 0.13, 0.6348, 0.9801], ["O", 0.9697, 0.4368, 0.7221], ["O", 0.7601, 0.3516, 0.6677]]}, "structure_after_r2scan": {"lattice_angstrom": [[11.229, 0.0, 0.0], [0.0, 11.229, 0.0], [0.0, 0.0, 31.257]], "sites_fractional": [["Ge", 0.9923, 0.9755, 0.4511], ["Ge", 0.2928, 0.2991, 0.4455], ["Ge", 0.0144, 0.5208, 0.4495], ["Ge", 0.2183, 0.7335, 0.4435], ["Ge", 0.5247, 0.0126, 0.4563], ["Ge", 0.7221, 0.2391, 0.4432], ["Ge", 0.5026, 0.5026, 0.4351], ["Ge", 0.7087, 0.7099, 0.4554], ["Ge", 0.3757, 0.1193, 0.4097], ["Ge", 0.368, 0.6325, 0.3999], ["Ge", 0.877, 0.1211, 0.4084], ["Ge", 0.863, 0.6211, 0.4072], ["Si", 0.1292, 0.3835, 0.405], ["Si", 0.117, 0.8741, 0.4003], ["Si", 0.6246, 0.3717, 0.3954], ["Si", 0.6277, 0.8726, 0.4098], ["Si", 0.2479, 0.0004, 0.3609], ["Si", 0.2473, 0.5012, 0.3581], ["Si", 0.7503, 0.9965, 0.3624], ["Si", 0.7512, 0.4989, 0.3579], ["Ge", 0.0027, 0.2507, 0.362], ["Ge", 0.9914, 0.7462, 0.3593], ["Ge", 0.4941, 0.2421, 0.3582], ["Ge", 0.5036, 0.7587, 0.36], ["Ge", 0.1264, 0.1236, 0.3143], ["Ge", 0.3736, 0.3764, 0.3143], ["Ge", 0.1264, 0.6236, 0.3143], ["Ge", 0.3736, 0.8764, 0.3143], ["Ge", 0.6264, 0.1236, 0.3143], ["Ge", 0.8736, 0.3764, 0.3143], ["Ge", 0.6264, 0.6236, 0.3143], ["Ge", 0.8736, 0.8764, 0.3143], ["Ge", 0.0014, 0.9986, 0.2684], ["Ge", 0.2486, 0.2514, 0.2684], ["Ge", 0.0014, 0.4986, 0.2684], ["Ge", 0.2486, 0.7514, 0.2684], ["Ge", 0.5014, 0.9986, 0.2684], ["Ge", 0.7486, 0.2514, 0.2684], ["Ge", 0.5014, 0.4986, 0.2684], ["Ge", 0.7486, 0.7514, 0.2684], ["Ge", 0.3736, 0.1236, 0.2235], ["Ge", 0.3736, 0.6236, 0.2235], ["Ge", 0.8736, 0.1236, 0.2235], ["Ge", 0.8736, 0.6236, 0.2235], ["Si", 0.1264, 0.3764, 0.2235], ["Si", 0.1264, 0.8764, 0.2235], ["Si", 0.6264, 0.3764, 0.2235], ["Si", 0.6264, 0.8764, 0.2235], ["Si", 0.2486, 0.9986, 0.1796], ["Si", 0.2486, 0.4986, 0.1796], ["Si", 0.7486, 0.9986, 0.1796], ["Si", 0.7486, 0.4986, 0.1796], ["Ge", 0.0014, 0.2514, 0.1796], ["Ge", 0.0014, 0.7514, 0.1796], ["Ge", 0.5014, 0.2514, 0.1796], ["Ge", 0.5014, 0.7514, 0.1796], ["Ge", 0.1264, 0.1236, 0.1347], ["Ge", 0.3736, 0.3764, 0.1347], ["Ge", 0.1264, 0.6236, 0.1347], ["Ge", 0.3736, 0.8764, 0.1347], ["Ge", 0.6264, 0.1236, 0.1347], ["Ge", 0.8736, 0.3764, 0.1347], ["Ge", 0.6264, 0.6236, 0.1347], ["Ge", 0.8736, 0.8764, 0.1347], ["Ge", 0.008, 0.9936, 0.0894], ["Ge", 0.2492, 0.2526, 0.0862], ["Ge", 0.0014, 0.5001, 0.0855], ["Ge", 0.2573, 0.7446, 0.0901], ["Ge", 0.4994, 0.0005, 0.09], ["Ge", 0.7464, 0.2523, 0.09], ["Ge", 0.5019, 0.4967, 0.0867], ["Ge", 0.7551, 0.7454, 0.0875], ["Ge", 0.3782, 0.1239, 0.0418], ["Ge", 0.373, 0.6197, 0.0406], ["Ge", 0.8728, 0.1188, 0.0496], ["Ge", 0.8777, 0.6268, 0.0359], ["Si", 0.127, 0.3762, 0.0389], ["Si", 0.1462, 0.8753, 0.0465], ["Si", 0.6297, 0.3757, 0.0415], ["Si", 0.626, 0.8742, 0.0483], ["Si", 0.2875, 0.9709, 0.0005], ["Si", 0.2249, 0.5257, 0.9953], ["Si", 0.7273, 0.0173, 0.009], ["Si", 0.7762, 0.4658, 0.9973], ["Ge", 0.978, 0.2502, 0.0023], ["Ge", 0.0386, 0.7523, 0.9977], ["Ge", 0.5221, 0.2299, 0.9955], ["Ge", 0.4971, 0.7659, 0.0004], ["O", 0.4295, 0.6375, 0.7353], ["Ti", 0.2086, 0.8312, 0.5432], ["Ti", 0.5537, 0.5416, 0.7499], ["Ti", 0.3788, 0.5935, 0.5836], ["O", 0.9886, 0.3837, 0.9097], ["O", 0.7015, 0.5169, 0.7212], ["O", 0.6941, 0.1297, 0.6365], ["Ti", 0.5706, 0.7593, 0.6384], ["Ti", 0.9149, 0.3971, 0.6447], ["O", 0.028, 0.8585, 0.9544], ["O", 0.4726, 0.0078, 0.6319], ["O", 0.7383, 0.6489, 0.8724], ["O", 0.984, 0.7901, 0.6556], ["O", 0.2645, 0.696, 0.567], ["Ti", 0.9792, 0.4009, 0.8533], ["Ti", 0.0975, 0.1137, 0.8286], ["Ti", 0.7068, 0.182, 0.6963], ["N", 0.5532, 0.7357, 0.9456], ["O", 0.7834, 0.9632, 0.9653], ["Ti", 0.074, 0.7975, 0.7023], ["O", 0.5709, 0.1037, 0.5657], ["O", 0.4763, 0.2978, 0.5312], ["Ti", 0.4067, 0.3999, 0.9181], ["O", 0.8287, 0.7202, 0.5827], ["O", 0.0434, 0.8365, 0.5488], ["O", 0.5174, 0.5086, 0.8932], ["O", 0.7199, 0.8416, 0.6514], ["O", 0.226, 0.4924, 0.7027], ["Ti", 0.1169, 0.36, 0.7118], ["Ti", 0.9476, 0.0419, 0.7411], ["O", 0.7319, 0.3307, 0.4905], ["Ti", 0.8656, 0.5642, 0.7245], ["O", 0.8447, 0.5956, 0.7852], ["Ti", 0.834, 0.9523, 0.8279], ["O", 0.8388, 0.9955, 0.8825], ["Ti", 0.7467, 0.6896, 0.8169], ["Ti", 0.4728, 0.8547, 0.91], ["O", 0.8211, 0.3913, 0.8596], ["O", 0.6528, 0.2553, 0.748], ["O", 0.4886, 0.95, 0.5068], ["O", 0.0224, 0.6889, 0.7431], ["O", 0.5323, 0.8322, 0.692], ["O", 0.1872, 0.0938, 0.6596], ["O", 0.3106, 0.4469, 0.5767], ["Ti", 0.443, 0.2903, 0.7286], ["O", 0.5446, 0.0009, 0.7926], ["O", 0.8559, 0.1399, 0.7081], ["Ti", 0.3208, 0.6175, 0.6928], ["O", 0.1189, 0.6292, 0.4672], ["N", 0.7242, 0.5, 0.9469], ["O", 0.7385, 0.4931, 0.5502], ["Ti", 0.6393, 0.4559, 0.6598], ["O", 0.1603, 0.21, 0.5715], ["Ti", 0.4728, 0.9599, 0.5656], ["Ti", 0.5446, 0.8429, 0.8037], ["O", 0.4103, 0.6403, 0.6407], ["O", 0.8432, 0.9216, 0.7411], ["Ti", 0.0171, 0.6822, 0.804], ["O", 0.2976, 0.4674, 0.9554], ["O", 0.2229, 0.7469, 0.6912], ["Ti", 0.7995, 0.1026, 0.5925], ["O", 0.0057, 0.1411, 0.9603], ["O", 0.9218, 0.3894, 0.5872], ["O", 0.2122, 0.0794, 0.7868], ["Ti", 0.6376, 0.6089, 0.9152], ["O", 0.3689, 0.3629, 0.8648], ["O", 0.3095, 0.9449, 0.5654], ["O", 0.3671, 0.0879, 0.8525], ["N", 0.5084, 0.1872, 0.6851], ["O", 0.4573, 0.4209, 0.7772], ["O", 0.5855, 0.2179, 0.848], ["Ti", 0.1005, 0.1836, 0.517], ["O", 0.9678, 0.2555, 0.5084], ["O", 0.393, 0.8836, 0.9804], ["O", 0.818, 0.965, 0.5611], ["O", 0.9776, 0.03, 0.8016], ["O", 0.5151, 0.6014, 0.5553], ["O", 0.5039, 0.7803, 0.8584], ["Ti", 0.3301, 0.2992, 0.5569], ["O", 0.5473, 0.8212, 0.5848], ["N", 0.4721, 0.2579, 0.9393], ["N", 0.8686, 0.3545, 0.9826], ["O", 0.9444, 0.4831, 0.4982], ["Ti", 0.62, 0.1598, 0.7944], ["O", 0.3691, 0.8683, 0.8013], ["O", 0.2204, 0.0262, 0.9593], ["Ti", 0.3029, 0.764, 0.8422], ["O", 0.0548, 0.2655, 0.8308], ["O", 0.1511, 0.7619, 0.822], ["O", 0.2405, 0.2644, 0.4991], ["Ti", 0.8825, 0.8334, 0.5379], ["O", 0.5973, 0.5977, 0.4659], ["Ti", 0.8605, 0.3809, 0.5322], ["Ti", 0.8227, 0.3619, 0.9196], ["Ti", 0.7059, 0.8515, 0.7123], ["Ti", 0.371, 0.0453, 0.7956], ["O", 0.7555, 0.2103, 0.9187], ["Ti", 0.4862, 0.006, 0.689], ["Ti", 0.8415, 0.7068, 0.6434], ["O", 0.3128, 0.829, 0.8953], ["O", 0.8998, 0.7865, 0.8228], ["Ti", 0.5241, 0.1927, 0.6243], ["O", 0.9472, 0.1273, 0.6145], ["N", 0.8932, 0.5531, 0.6604], ["O", 0.0732, 0.1922, 0.7337], ["O", 0.4463, 0.1868, 0.7762], ["N", 0.6197, 0.1378, 0.4727], ["O", 0.507, 0.4356, 0.6987], ["N", 0.5594, 0.0091, 0.906], ["Ti", 0.7257, 0.0532, 0.9201], ["O", 0.3465, 0.6046, 0.8337], ["O", 0.634, 0.1141, 0.9881], ["Ti", 0.205, 0.1027, 0.7175], ["O", 0.2826, 0.2633, 0.7191], ["O", 0.3537, 0.0166, 0.7257], ["O", 0.5717, 0.3532, 0.6216], ["O", 0.5916, 0.5723, 0.8091], ["O", 0.8974, 0.8769, 0.4787], ["O", 0.3944, 0.4109, 0.4623], ["O", 0.7681, 0.2277, 0.5582], ["O", 0.7422, 0.7314, 0.5112], ["Ti", 0.0956, 0.1855, 0.6257], ["Ti", 0.6807, 0.6304, 0.561], ["N", 0.6571, 0.6155, 0.631], ["O", 0.0915, 0.0416, 0.4897], ["O", 0.2602, 0.817, 0.4888], ["O", 0.0363, 0.5451, 0.833], ["O", 0.1, 0.0406, 0.8796], ["O", 0.6966, 0.8578, 0.8293], ["O", 0.3732, 0.2146, 0.6024], ["O", 0.7574, 0.0811, 0.8037], ["O", 0.6353, 0.7572, 0.7637], ["Ti", 0.6184, 0.2233, 0.5252], ["Ti", 0.4529, 0.4886, 0.8328], ["N", 0.0711, 0.3268, 0.6562], ["Ti", 0.4849, 0.1514, 0.8865], ["O", 0.6476, 0.0189, 0.7114], ["O", 0.8048, 0.7162, 0.7067], ["O", 0.0826, 0.9593, 0.7203], ["Ti", 0.0713, 0.0104, 0.9365], ["O", 0.1354, 0.6312, 0.9797], ["O", 0.9812, 0.4361, 0.7286], ["O", 0.7654, 0.3399, 0.6674]]}, "definitions": "The barrier for holes is the channel's valence edge less the insulator's, and that for electrons is the insulator's conduction edge less the channel's. By our own rule, the glass's valence edge passes over one filled level for every 20 anions, which in oxides usually puts it 0.2 to 0.7 eV under the highest, and with nitrogen can put it further. Its conduction edge passes over up to as many empty levels that are spread over fewer than ten atoms.", "run_times": ["r²SCAN and HSE06 on the channel's crystal in our DFT code (8 atoms): 227 s on 16 vCPUs (AMD EPYC).", "melt, quench and vibrations of the glass with PET-MAD, 6 runs (105 atoms): 2,280 to 2,873 s each on 4 vCPUs (AMD EPYC).", "r²SCAN relaxation of the glass in our DFT code, 6 runs (105 atoms): 161 to 489 s each on 16 vCPUs (AMD EPYC).", "levels of the glass in our DFT code, once with HSE06 and twice with dielectric-dependent PBE0, 6 runs (105 atoms): 326 to 529 s each on 16 vCPUs (AMD EPYC, Intel Xeon).", "melt and quench of the insulator on the channel with PET-MAD, 10 runs (231 atoms): 1,015 to 1,447 s each on 16 vCPUs (AMD EPYC).", "r²SCAN relaxation of the stack in our DFT code, 10 runs (231 atoms): 223 to 638 s each on 16 vCPUs (AMD EPYC, Intel Xeon)."]}